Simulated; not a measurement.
{"title": "On bare rutile SnO₂(110), one Sn atom takes 4 tfac", "sort": "removal by an acid", "process": "A model of a step in thermal atomic layer etching. Materials and reagents are varied systematically, so this pair needn't be a known or workable etch.", "surface": "bare rutile SnO₂(110). The reacting atom is one of the top Sn atoms, chosen for its low coordination. It starts with 5 O as neighbours.", "notation": "Each energy is that of its equation's right side less the left, so it's negative where energy is released. What isn't in square brackets is a gas. tfac is trifluoroacetylacetonate.", "series": [{"series": "On oxides, a metal atom takes 4 tfac", "what_changes": "the surface", "here": "bare rutile SnO₂(110)"}, {"series": "On the (110) face of a rutile dioxide, a metal atom takes 4 tfac", "what_changes": "the compound", "here": "SnO₂"}, {"series": "On bare rutile SnO₂(110), one Sn atom takes 4 of an anionic ligand", "what_changes": "the ligand", "here": "tfac"}, {"series": "On bare rutile SnO₂(110), one Sn atom takes one tfac after another", "what_changes": "their number", "here": 4}, {"series": "On oxides, a metal atom takes as many tfac as its valence", "what_changes": "the surface", "here": "bare rutile SnO₂(110)"}], "method": {"slab": "The slab was cut from the bulk crystal, with 4 trilayers, of which the lowest 2 are held. Its back is bare and relaxed. For this record DFT relaxed all but the 72 held atoms of the slab's 144 (Sn₄₈O₉₆), in a periodic cell of 11.71 by 11.71 Å at 70° (1.29 nm²) that is 32.5 Å high.", "dft": "Plane-wave PAW DFT in our DFT code, with a cutoff of 570 eV (around which the plane waves fade out), the Γ point alone, Gaussian smearing of 0.02 eV and a dipole correction. Each gas is one molecule in a box, at the same cutoff. Structures were converged on r²SCAN+rVV10's own forces, to 0.03 eV/Å unless a doubt says otherwise, by our optimiser, in which a learned potential only chooses the next point. Each energy is then a single point with a search for lower electronic states, magnetic ones included. The values in HSE06-D3(BJ), rev-vdW-DF2, RPBE and ωB97M-V are such single points on r²SCAN+rVV10's structures, and not those methods' own minima or saddles. RPBE has no dispersion term, so can put a state that dispersion binds, as it does a large adsorbed molecule, far too high.", "search": "Each changed surface was searched with the potential PET-MAD-S 1.6, learned from r²SCAN without spin, with D3(BJ) added, in 528 to 768 relaxations from random starts, short hot dynamics, ligands placed anew, hops of anions and hops of protons. Only forms in which every ligand is whole and bonded to the reacting atom, and no other metal atom has moved by over 1.6 Å, were counted. Those counts include a deeper search, from new starts and with more moves of anions, for the surface with 3 tfac on its Sn atom and 3 H on its O atoms, the surface with 4 tfac on its Sn atom and 4 H on its O atoms and the surface without its Sn atom and with 4 H in its place. More starts were then made from these states' forms and their relatives' (with other ligands, or more or fewer, on this slab or a like one), and most were first relaxed and ranked with a second learned potential. Such a start led DFT to the given form of [the surface with 4 tfac on its Sn atom and 4 H on its O atoms]. This record's counts and times leave out that ranking, and the starts that weren't kept. Molecules' shapes and spins were searched with the learned potential OrbMol-v2. DFT relaxed the lowest one or few of each, and its own lowest is given. A lower form may exist.", "crystal": "The bulk crystal is SnO₂ in the space group P4_2/mnm, relaxed in r²SCAN+rVV10, with a 4×4×6 mesh of k-points."}, "known_errors": ["This sort missed our check against whether acetylacetone etches oxide powders continuously, a little or not at all, which tests only an order. Over 9 cases, the energy of an atom's whole removal from one flat face in r²SCAN+rVV10 put 7 of 20 like pairs (35%) in the measured order, where the mark was 75% and chance gives 50%. So these energies alone don't tell which oxides an acid etches. No other acid was tested. Split afterwards, 4 of 6 pairs of one valence were right, but only 3 of the other 14. The likely reason is that these energies lack the entropy of the gas that is used up, and so favour a metal that takes more ligands.", "A search with twice the effort and another seed led DFT to a form of one of the changed surfaces over 0.1 eV lower in 11 of 46 repeated cases (by up to 1.33 eV). Those repeats were made without any deeper search. On halides, slabs with 1.5 to 2.1 times the atoms changed 12 cases' energies by 0.076 eV on average (2.1% of their mean size), and by at most 0.22. VASP, on the same structures and where it found the same total moments, changed 26 cases' energies by 0.035 eV on average (1.3% of their mean size), and by at most 0.18. A finer k-mesh changed 24 cases' energies by 0.007 eV on average (0.2% of their mean size), and by at most 0.08.", "With two or more ligands on the atom, one search alone can miss a far lower form. ", "Molecules and crystals passed our check of the changes between like cases, against measured or tabulated enthalpies, which include the vibrations that these energies lack. r²SCAN+rVV10's mean errors, with their shares of the enthalpies' mean size, were 0.17 eV (5%) for 19 sublimations of halides, 0.10 eV (9%) for 13 gaseous dimers and adducts, 0.31 eV (33%) for 9 gas reactions that each exchange two to four F for Cl (half of it from InF₃ alone) and 0.33 eV (35%) for 4 reactions that form gaseous acetylacetonates. In the first two groups its values mostly lie above the enthalpies. On r²SCAN+rVV10's structures the four shares were 4, 8, 50 and 52% in HSE06-D3(BJ); 11, 10, 39 and 46% in rev-vdW-DF2; 43, 42, 41 and 53% in RPBE; 4, 5, 35 and 24% in ωB97M-V.", "Energies are electronic ones, extrapolated to no smearing, with no zero-point, thermal or entropy terms and no spin–orbit coupling. They hold for this slab and coverage, and the slab's size wasn't varied for this case.", "These are differences between minima. No barrier was calculated, nor any decomposition of the ligands, and each gas is the one written molecule, though some would condense or form larger ones."], "doubts": ["Binding on this face changes with the number of layers. On the bare slab, split water is bound about 0.1 eV (6%) more weakly than with five or six.", "Some of these results are doubtful; see the notes after them."], "values": [{"quantity": "energy to take up the last ligand from its acid", "definition": "[the surface with 3 tfac on its Sn atom and 3 H on its O atoms] + Htfac → [the surface with 4 tfac on its Sn atom and 4 H on its O atoms]", "eV": {"r²SCAN+rVV10": -1.88, "HSE06-D3(BJ)": -1.7, "rev-vdW-DF2": -1.44, "RPBE": 0.5, "ωB97M-V": -2.06}, "agreement": "The 4 methods with dispersion agree on the sign, and span 0.62 eV, or 33% of r²SCAN+rVV10's value. RPBE, without dispersion, has the opposite sign to r²SCAN+rVV10."}, {"quantity": "energy for the atom to leave with its ligands", "definition": "[the surface with 4 tfac on its Sn atom and 4 H on its O atoms] → [the surface without its Sn atom and with 4 H in its place] + Sn(tfac)₄", "eV": {"r²SCAN+rVV10": 4.58, "HSE06-D3(BJ)": 4.43, "rev-vdW-DF2": 3.34, "RPBE": -1.69, "ωB97M-V": 5.08}, "agreement": "The 4 methods with dispersion agree on the sign, and span 1.74 eV, or 38% of r²SCAN+rVV10's value. RPBE, without dispersion, has the opposite sign to r²SCAN+rVV10."}, {"quantity": "energy of the whole removal from this site", "definition": "[the starting surface] + 4 Htfac → [the surface without its Sn atom and with 4 H in its place] + Sn(tfac)₄", "eV": {"r²SCAN+rVV10": -1.77, "HSE06-D3(BJ)": -1.09, "rev-vdW-DF2": -1.19, "RPBE": 0.21, "ωB97M-V": -1.83}, "agreement": "The 4 methods with dispersion agree on the sign, and span 0.74 eV, or 42% of r²SCAN+rVV10's value. RPBE, without dispersion, has the opposite sign to r²SCAN+rVV10."}, {"quantity": "energy of the whole removal from the bulk crystal", "definition": "[one Sn atom's share of the bulk crystal] + 4 Htfac → Sn(tfac)₄ + 2 H₂O", "eV": {"r²SCAN+rVV10": 0.74, "HSE06-D3(BJ)": 1.18, "rev-vdW-DF2": 0.84, "RPBE": 1.38, "ωB97M-V": 0.69}, "agreement": "The 4 methods with dispersion agree on the sign, and span 0.49 eV, or 66% of r²SCAN+rVV10's value. RPBE, without dispersion, has the same sign as r²SCAN+rVV10."}], "notes": ["In the search for the surface with 3 tfac on its Sn atom and 3 H on its O atoms, the learned potential met a form 2.49 eV below its own lowest, in which a ligand was no longer bonded to the reacting atom, and which DFT didn't calculate. That form was passed over, so the state may be metastable.", "With 3 tfac, the Sn atom has moved 2.2 Å from its site, and is already partly removed.", "In the search for the surface with 4 tfac on its Sn atom and 4 H on its O atoms, the learned potential met a form 1.51 eV below the given one, in which a ligand broke up or bonded to another atom than a metal's, and which DFT didn't calculate. That form was passed over, so the state may be metastable.", "With 4 tfac, the Sn atom has moved 6.6 Å from its site, and is already partly removed."], "states": {"about": "All of these are r²SCAN+rVV10's, unless a key names another method. An atom's number is its place in the cell, and a bonded neighbour is any atom within about 1.3 times the sum of the covalent radii. A slab's gap and edges are those of the whole thin slab at its k-points, surface states and underside included, so they aren't the material's own. Where a molecule has no bound empty level, its LUMO is a state of its box. The dipole is the whole cell's, and is positive where its positive end is on top. Numbers differ from state to state. Positions are those of the reacting atom, its ligands and their bonded neighbours, or of the atoms around a vacancy, with the vacuum along +z.", "each": [{"state": "the starting surface", "formula": "Sn₄₈O₉₆", "bonded_neighbours_Å": {"Sn116": "O104 1.98, O127 2.05, O128 2.05, O134 2.05, O133 2.05"}, "bonds_that_tie_it_to_the_surface_Å": {"Sn116": [1.98, 2.05, 2.05, 2.05, 2.05]}, "bader_charges_e": {"Sn116": 2.53}, "gap_eV": {"r²SCAN+rVV10": 1.44, "HSE06-D3(BJ)": 2.43}, "band_edges_from_the_vacuum_eV": {"r²SCAN+rVV10": {"highest_filled": -7.84, "lowest_empty": -6.4}, "HSE06-D3(BJ)": {"highest_filled": -8.65, "lowest_empty": -6.22}}, "dipole_e_Å": -0.02, "positions_Å": "O104 12.41 4.58 15.33; Sn116 12.40 4.58 17.31; O127 10.38 4.69 17.60; O128 13.00 6.52 17.60; O133 11.81 2.64 17.60; O134 14.43 4.48 17.60"}, {"state": "the surface with 3 tfac on its Sn atom and 3 H on its O atoms", "formula": "Sn₄₈C₁₅H₁₅O₁₀₂F₉", "other_starts_relaxed_by_dft_lie_higher_by_eV": [0.36, 0.38, 0.47], "bonded_neighbours_Å": {"Sn116": "O140 2.03, O162 2.04, O133 2.05, O155 2.07, O134 2.09, O176 2.17", "H145": "O144 0.97", "H160": "O104 0.98", "H161": "O143 0.98"}, "bonds_that_tie_it_to_the_surface_Å": {"Sn116": [2.03, 2.05, 2.09]}, "ligands'_bonds_to_metal_atoms_Å": ["tfac: O146–Sn117 2.21, O155–Sn116 2.07", "tfac: O162–Sn116 2.04, O171–Sn115 2.14", "tfac: O176–Sn116 2.17, O185–Sn119 2.19"], "rise_from_its_starting_place_Å": 1.83, "bader_charges_e": {"Sn116": 2.65, "O146": -1.25, "O155": -1.26, "O162": -1.23, "O171": -1.25, "O176": -1.23, "O185": -1.25, "sum over the ligands": -2.15}, "gap_eV": {"r²SCAN+rVV10": 1.47, "HSE06-D3(BJ)": 2.2}, "dipole_e_Å": 1.0}, {"state": "the surface with 4 tfac on its Sn atom and 4 H on its O atoms", "formula": "Sn₄₈C₂₀H₂₀O₁₀₄F₁₂", "other_starts_relaxed_by_dft_lie_higher_by_eV": [0.86, 0.86, 1.23, 1.32], "bonded_neighbours_Å": {"Sn116": "O142 1.98, O191 2.06, O172 2.06, O177 2.07, O163 2.09, O158 2.16", "H145": "O128 0.99", "H146": "O133 0.99", "H147": "O139 0.98", "H148": "O141 0.97"}, "bonds_that_tie_it_to_the_surface_Å": {"Sn116": [1.98]}, "ligands'_bonds_to_metal_atoms_Å": ["tfac: O149–Sn119 2.19, O158–Sn116 2.16, O158–Sn118 2.38", "tfac: O163–Sn116 2.09, O172–Sn116 2.06", "tfac: O177–Sn116 2.07, O186–Sn117 2.18", "tfac: O191–Sn116 2.06, O200–Sn115 2.27"], "rise_from_its_starting_place_Å": 3.41, "bader_charges_e": {"Sn116": 2.65, "O149": -1.23, "O158": -1.27, "O163": -1.22, "O172": -1.22, "O177": -1.25, "O186": -1.24, "O191": -1.23, "O200": -1.25, "sum over the ligands": -2.76}, "gap_eV": {"r²SCAN+rVV10": 1.54, "HSE06-D3(BJ)": 2.54}, "band_edges_from_the_vacuum_eV": {"r²SCAN+rVV10": {"highest_filled": -6.21, "lowest_empty": -4.67}, "HSE06-D3(BJ)": {"highest_filled": -6.99, "lowest_empty": -4.45}}, "dipole_e_Å": 1.16, "positions_Å": "Sn115 21.51 2.82 17.40; Sn116 18.77 6.43 20.72; Sn117 15.00 6.32 17.43; Sn118 17.66 8.19 17.38; Sn119 20.26 10.10 17.44; O128 12.97 6.59 17.43; O133 23.58 2.58 17.29; O139 23.36 0.11 18.86; O141 17.06 3.61 18.89; O142 19.36 5.67 18.99; H145 12.57 5.86 16.90; H146 23.98 3.31 16.74; H147 22.88 0.85 19.29; H148 16.75 4.17 19.63; O149 20.11 10.25 19.62; C150 19.25 10.76 20.37; C151 19.75 11.94 21.25; F152 20.75 12.59 20.67; F153 18.80 12.81 21.58; F154 20.23 11.42 22.41; C155 17.96 10.31 20.72; C156 17.31 9.13 20.47; C157 15.94 8.93 21.00; O158 17.84 8.12 19.76; H159 17.40 11.00 21.34; H160 15.60 9.81 21.55; H161 15.26 8.74 20.17; H162 15.92 8.06 21.66; O163 18.14 7.35 22.50; C164 18.88 8.03 23.30; C165 18.09 8.48 24.53; F166 17.44 7.46 25.09; F167 17.17 9.39 24.15; F168 18.86 9.05 25.46; C169 20.17 8.45 23.14; C170 20.89 8.28 21.93; C171 22.22 8.93 21.75; O172 20.44 7.64 20.93; H173 20.63 9.03 23.92; H174 22.90 8.59 22.54; H175 22.60 8.69 20.76; H176 22.12 10.01 21.87; O177 17.11 5.25 21.08; C178 16.20 5.26 22.01; C179 16.57 4.62 23.36; F180 16.49 3.28 23.24; F181 17.80 4.92 23.75; F182 15.72 4.99 24.33; C183 14.91 5.67 21.85; C184 14.37 6.21 20.63; C185 13.00 6.75 20.65; O186 15.09 6.28 19.61; H187 14.25 5.59 22.70; H188 12.39 6.35 19.83; H189 12.50 6.57 21.61; H190 13.06 7.82 20.45; O191 19.75 5.01 21.85; C192 20.53 4.09 21.37; C193 19.98 2.66 21.57; F194 20.93 1.79 21.94; F195 19.06 2.66 22.53; F196 19.39 2.19 20.46; C197 21.77 4.33 20.85; C198 22.58 3.37 20.20; C199 24.05 3.51 20.24; O200 22.06 2.40 19.56; H201 22.15 5.34 20.93; H202 24.38 4.06 21.12; H203 24.56 2.55 20.18; H204 24.38 4.05 19.34"}, {"state": "Htfac", "formula": "C₅H₅O₂F₃", "bonded_neighbours_Å": {"H1": "O11 1.02"}, "bader_charges_e": {"H1": 0.65, "O11": -1.19}}, {"state": "the surface without its Sn atom and with 4 H in its place", "formula": "Sn₄₇H₄O₉₆", "other_starts_relaxed_by_dft_lie_higher_by_eV": [0.1, 0.11, 0.22], "bonded_neighbours_Å": {"H144": "O143 0.96", "H145": "O104 0.98", "H146": "O126 0.97", "H147": "O139 0.97", "O104": "H145 0.98, Sn86 2.09, Sn85 2.10", "O133": "Sn116 1.96, Sn121 1.98", "O132": "Sn115 1.95, Sn120 2.00", "O126": "H146 0.97, Sn115 2.05, Sn123 2.11", "O127": "Sn116 1.94, Sn124 1.98"}, "gap_eV": {"r²SCAN+rVV10": 1.37, "HSE06-D3(BJ)": 2.39}, "dipole_e_Å": 0.41, "positions_Å": "O104 12.41 4.61 15.38; O126 10.22 4.64 17.74; O127 13.12 6.73 17.90; O132 11.77 2.57 17.58; O133 14.47 4.43 17.42; O139 14.33 1.84 18.91; O143 12.99 9.35 18.96; H144 13.34 8.80 19.67; H145 12.82 4.18 16.16; H146 11.17 4.74 17.91; H147 13.92 2.44 19.55"}, {"state": "Sn(tfac)₄", "formula": "SnC₂₀H₁₆O₈F₁₂", "other_starts_relaxed_by_dft_lie_higher_by_eV": [0.06], "bonded_neighbours_Å": {"Sn1": "8 O at 2.13 to 2.21"}, "bader_charges_e": {"Sn1": 2.69, "O2": -1.2, "O11": -1.22, "O16": -1.2, "O25": -1.21, "O30": -1.2, "O39": -1.21, "O44": -1.2, "O53": -1.22}, "homo_lumo_gap_eV": {"r²SCAN+rVV10": 3.39, "HSE06-D3(BJ)": 4.22}, "positions_Å": "Sn1 11.06 10.79 10.94; O2 8.88 11.10 10.93; C3 8.23 12.18 10.81; C4 6.75 12.01 11.19; F5 6.19 11.03 10.47; F6 6.03 13.13 10.99; F7 6.65 11.68 12.49; C8 8.69 13.42 10.41; C9 10.03 13.63 10.05; C10 10.48 14.99 9.62; O11 10.93 12.74 10.06; H12 8.00 14.24 10.37; H13 11.14 15.40 10.39; H14 9.65 15.67 9.46; H15 11.07 14.90 8.70; O16 12.15 10.79 9.02; C17 13.36 11.10 8.84; C18 13.79 10.88 7.38; F19 15.07 11.19 7.15; F20 13.04 11.63 6.56; F21 13.61 9.59 7.04; C22 14.29 11.58 9.75; C23 14.00 11.81 11.10; C24 15.10 12.26 12.01; O25 12.87 11.65 11.66; H26 15.29 11.77 9.40; H27 15.97 12.62 11.47; H28 15.40 11.41 12.64; H29 14.72 13.04 12.68; O30 12.55 9.18 11.15; C31 12.59 8.09 10.51; C32 13.83 7.26 10.86; F33 13.91 6.11 10.18; F34 14.94 7.97 10.58; F35 13.85 6.97 12.16; C36 11.69 7.60 9.58; C37 10.52 8.27 9.19; C38 9.65 7.68 8.12; O39 10.12 9.38 9.64; H40 11.91 6.65 9.12; H41 9.81 8.24 7.20; H42 9.89 6.63 7.93; H43 8.61 7.79 8.40; O44 10.66 12.10 12.67; C45 9.95 11.87 13.69; C46 9.64 13.15 14.49; F47 10.78 13.78 14.82; F48 8.96 12.91 15.61; F49 8.91 13.99 13.74; C50 9.43 10.67 14.12; C51 9.67 9.47 13.44; C52 9.10 8.18 13.96; O53 10.35 9.36 12.37; H54 8.83 10.65 15.02; H55 9.88 7.42 13.97; H56 8.33 7.84 13.26; H57 8.66 8.29 14.95"}, {"state": "H₂O", "formula": "H₂O", "bonded_neighbours_Å": {"H1": "O2 0.96"}, "bader_charges_e": {"H1": 0.57, "O2": -1.14}}]}, "notes_on_the_results": {"doubts": ["In the surface with 3 tfac on its Sn atom and 3 H on its O atoms the ligands come within 2.6 Å of their periodic images, so its energy is that of a crowded layer.", "In the surface with 4 tfac on its Sn atom and 4 H on its O atoms the ligands come within 2.4 Å of their periodic images, so its energy is that of a crowded layer."]}, "run_times": ["r²SCAN+rVV10 relaxation in our DFT code, with the learned potential PET-MAD choosing the steps, 17 runs (144 to 204 atoms): 51 to 380 s each on 16 vCPUs (AMD EPYC, AMD EPYC 9755, AMD EPYC 9R45, Intel Xeon).", "r²SCAN+rVV10 single point in our DFT code, with a search for lower electronic states, 17 runs (144 to 204 atoms): 75 to 454 s each on 16 vCPUs (AMD EPYC, AMD EPYC 9755, Intel Xeon, Intel Xeon 6975P-C).", "search for low forms with the learned potential PET-MAD and D3(BJ), 11 runs (147 to 204 atoms): 2,015 to 12,331 s each on 16 vCPUs (AMD EPYC, Intel Xeon).", "search for low forms with the learned potential PET-MAD and D3(BJ) (144 atoms): 1,638 s on 32 vCPUs (Intel Xeon).", "rev-vdW-DF2 single point in our DFT code, with a search for lower electronic states, 5 runs (144 to 204 atoms): 55 to 243 s each on 16 vCPUs (AMD EPYC, AMD EPYC 9755, Intel Xeon Platinum 8488C).", "RPBE single point in our DFT code, with a search for lower electronic states, 5 runs (144 to 204 atoms): 52 to 116 s each on 16 vCPUs (AMD EPYC, AMD EPYC 9755, Intel Xeon).", "HSE06-D3(BJ) single point in our DFT code, with a search for lower electronic states, 2 runs (144 to 147 atoms): 14 to 17 s each on one H200.", "ωB97M-V single point in our DFT code, with a search for lower electronic states (144 atoms): 31 s on one H200.", "HSE06-D3(BJ) single point in our DFT code, with a search for lower electronic states, 2 runs (189 to 204 atoms): 21 s each on one H100.", "ωB97M-V single point in our DFT code, with a search for lower electronic states, 2 runs (189 to 204 atoms): 57 s each on one H100.", "search for a molecule's low forms with the learned potential OrbMol-v2, 3 runs (3 to 57 atoms): 8 to 826 s each on 8 vCPUs (AMD EPYC).", "r²SCAN+rVV10 relaxation of a molecule in our DFT code, with the learned potential OrbMol-v2 choosing the steps, 4 runs (3 to 57 atoms): 14 to 235 s each on 16 vCPUs (AMD EPYC).", "r²SCAN+rVV10 single point of a molecule in our DFT code, with a search for lower electronic states, 3 runs (15 to 57 atoms): 43 to 224 s each on 16 vCPUs (AMD EPYC, Intel Xeon).", "rev-vdW-DF2 single point of a molecule in our DFT code, with a search for lower electronic states, 2 runs (15 to 57 atoms): 20 to 71 s each on 16 vCPUs (AMD EPYC).", "RPBE single point of a molecule in our DFT code, with a search for lower electronic states, 2 runs (15 to 57 atoms): 10 to 68 s each on 16 vCPUs (AMD EPYC, Intel Xeon).", "HSE06-D3(BJ) single point of a molecule in our DFT code, with a search for lower electronic states (15 atoms): 19 s on one H200.", "ωB97M-V single point of a molecule in our DFT code, with a search for lower electronic states (15 atoms): 22 s on one H200.", "HSE06-D3(BJ) single point of a molecule in our DFT code, with a search for lower electronic states (57 atoms): 706 s on 16 vCPUs (Intel Xeon).", "a run of our DFT code that needed more memory (57 atoms): 175 s on 16 vCPUs (AMD EPYC).", "ωB97M-V single point of a molecule in our DFT code, with a search for lower electronic states (57 atoms): 44 s on one H100.", "HSE06-D3(BJ) single point in our DFT code, with a search for lower electronic states (147 atoms): 492 s on 16 vCPUs (AMD EPYC).", "ωB97M-V single point in our DFT code, with a search for lower electronic states (147 atoms): 3,228 s on 16 vCPUs (AMD EPYC 9755).", "r²SCAN+rVV10 single point of a molecule in our DFT code, with a search for lower electronic states (3 atoms): 32 s on 8 vCPUs (AMD EPYC).", "rev-vdW-DF2 single point of a molecule in our DFT code, with a search for lower electronic states (3 atoms): 18 s on 8 vCPUs (AMD EPYC).", "RPBE single point of a molecule in our DFT code, with a search for lower electronic states (3 atoms): 11 s on 8 vCPUs (AMD EPYC).", "HSE06-D3(BJ) single point of a molecule in our DFT code, with a search for lower electronic states (3 atoms): 20 s on 8 vCPUs (AMD EPYC).", "ωB97M-V single point of a molecule in our DFT code, with a search for lower electronic states (3 atoms): 66 s on 8 vCPUs (AMD EPYC).", "r²SCAN+rVV10 single point of the bulk crystal in our DFT code, with a search for lower electronic states (6 atoms): 5 s on 16 vCPUs (Intel Xeon).", "rev-vdW-DF2 single point of the bulk crystal in our DFT code, with a search for lower electronic states (6 atoms): 6 s on 16 vCPUs (AMD EPYC).", "RPBE single point of the bulk crystal in our DFT code, with a search for lower electronic states (6 atoms): 6 s on 16 vCPUs (AMD EPYC).", "HSE06-D3(BJ) single point of the bulk crystal in our DFT code, with a search for lower electronic states (6 atoms): 55 s on 16 vCPUs (Intel Xeon).", "ωB97M-V single point of the bulk crystal in our DFT code, with a search for lower electronic states (6 atoms): 87 s on 16 vCPUs (AMD EPYC)."]}